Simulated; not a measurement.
{"formula": "Al2CS", "space_group": "I-42d", "property": "point defect", "of": {"defect": "Si on Al's site"}, "method": {"name": "HSE06 supercell at one k-point, with the atoms held where r²SCAN left them after a search in PBEsol, and corrected for its size", "program": "VASP 6.6.1, with our DFT code for the band gap and the permittivities, and pydefect 0.10.1 for the correction", "known_error": "Twenty donors' levels were 0.13 eV from measured ones on average, but the eight deeper than 0.1 eV were 0.3 off and the worst 1.2."}, "notes": ["Charges from +1 to −1 were calculated, in a supercell of 64 atoms whose images lie 10.0 Å apart. There, at one mean-value k-point, away from Γ, VASP relaxed eleven defect structures with PBEsol, and then, with r²SCAN, the best at each charge that the defect held. A relaxation stops, often at its first step in the second functional, once it is predicted to gain under 4 meV more in the first or 8 meV in the second, and that gain is counted. One that runs out of steps may have up to 50 meV left. The size correction (after Kumagai and Oba) uses a static permittivity of 8.9 to 10.4 by axis.", "Only the nearest neighbours are listed, so longer bonds may be left out.", "The remaining notes are on the crystal's structure and ground state.", "The gap in r²SCAN is typically 20 to 30% too narrow, by our tests."], "caution": "Some of these results are doubtful; see the notes after them.", "values": {"host_band_gap_eV": 2.52, "stable_charges": [1, 0], "transition_levels": [{"charges": "+1/0", "above_valence_band_eV": 2.48, "below_conduction_band_eV": 0.05, "kind": "shallow donor"}]}, "structure": {"cell": {"a": 5.015, "c": 9.68}, "sites": [["Al", "8d", 0.1762, 0.25, 0.125], ["C", "4a", 0, 0, 0], ["S", "4b", 0, 0, 0.5]], "relaxed_in": "r²SCAN", "starting_structure": "a calculated one from the Open Quantum Materials Database"}, "ground_state": {"method": "r²SCAN", "program": "our DFT code", "energy_above_hull_meV_per_atom": 0, "magnetic_order": "none"}, "notes_on_the_results": {"notes": ["VASP then ran HSE06 on two of the defect's structures and on the perfect cell, with the atoms held. Those are the states that were stable in r²SCAN or might become so, and the hybrid hasn't tested any other charge. The valence-band top is the perfect cell's highest level, moved by r²SCAN's step from its k-point to the true top, and the gap of 2.5 eV is HSE06's by our DFT code.", "As the Fermi level rises through the gap, the defect's charge goes from +1 to 0. (+1/0) is shallow: no deeper state of its electron was found, and a hydrogen-like model with a calculated band mass of 0.33 free-electron masses binds it by roughly 0.046 eV. No negative state was found to be stable in the gap.", "Counting from the valence-band top, the study from r²SCAN's energies, in the same gap, has (+1/0) shallow, about 0.046 eV from the conduction-band bottom by a hydrogen-like model.", "At a charge of +1, it has 2 C at 1.84 Å and 2 S at 2.29 Å, where Al had 2 C at 1.95 Å and 2 S at 2.38 Å.", "A shallow level's depth isn't the hybrid's own, since the model takes its mass and permittivity from the study in r²SCAN. HSE06 often makes so wide a gap too narrow, by a few tenths of an eV or, in the widest, by over 2 eV, so levels may lie further from one edge or both than is given, and one just inside the true gap may be missed."]}, "run_times": {"this_property": ["Our DFT code, r²SCAN single point (8 atoms, 75 k-points): 3 s on 4 vCPUs (AMD EPYC 9R45).", "Our DFT code, HSE06 single point with band energies (8 atoms, 75 k-points, bands at 2 k-points): 16 s on 16 vCPUs (Intel Xeon).", "Our DFT code, r²SCAN single point with band energies (8 atoms, 147 k-points, bands at 4 k-points): 3 s on 4 vCPUs (AMD EPYC 9R45).", "Our DFT code, r²SCAN DFPT Γ-point phonons, permittivity and Born charges with their ground state (8 atoms, 128 k-points, further k-points of its own for the field's response): 12 s on 16 vCPUs (Intel Xeon).", "pydefect, finite-size charge corrections, 11 runs: 2 to 3 s each on 4 vCPUs, summing to 30 s.", "Its runs, timed or not, include those on the perfect crystal, and the semilocal search for the defect's structures."]}}